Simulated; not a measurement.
{"formula": "Ba5As2O2", "space_group": "Ima2", "property": "Raman spectrum", "method": {"name": "harmonic modes at Γ, from force constants by displacements in r²SCAN+rVV10, and Born charges and Raman tensors by perturbation theory in r²SCAN, with Placzek's formula for a powder's areas at 532 nm and 300 K, off resonance", "program": "The DFT code, with our own scripts for the modes, their symmetries and their areas", "known_error": "In our tests on 40 insulators, half of 110 measured Raman lines were met within 1.4%, and nine in ten within 7%; the line of largest area was the one that is measured strongest in 8 of 10 crystals (whose spectra we took from memory), and no efficiency was set against a measured one."}, "notes": ["Strongest means of largest area. Widths aren't calculated, and a narrow line may stand taller.", "Only a few kinds of bond are examined in naming a mode's motion, so it may also stretch others.", "Stability away from Γ wasn't calculated.", "The remaining notes are on the crystal's structure and ground state.", "The gap in r²SCAN+rVV10 is typically 20 to 30% too narrow, by our tests."], "caution": "Some of these results are doubtful; see the notes after them.", "structure": {"cell": {"a": 20.949, "b": 7.514, "c": 7.258}, "sites": [["Ba", "4b", 0.25, 0.1224, 0], ["Ba", "8c", 0.0109, 0.2456, 0.1398], ["Ba", "8c", 0.1413, 0.5526, 0.9161], ["As", "8c", 0.1092, 0.5158, 0.3832], ["O", "4a", 0, 0, 0.3949], ["O", "4b", 0.25, 0.0694, 0.3518]], "relaxed_in": "r²SCAN+rVV10", "starting_structure": "a calculated one from the Open Quantum Materials Database"}, "values": {"lines_allowed_by_symmetry": 51, "strongest_line_cm-1": 157, "strongest_line_percent_of_area": 22, "strongest_line_efficiency_1e-9_per_cm_per_sr": 690, "total_efficiency_1e-9_per_cm_per_sr": 3100, "lines": [{"frequency_cm-1": 27, "symmetry": "B1", "area_percent_of_strongest": null, "kinetic_energy_and_motion": "Ba 96%"}, {"frequency_cm-1": 43, "symmetry": "A1", "area_percent_of_strongest": null, "kinetic_energy_and_motion": "Ba 89%"}, {"frequency_cm-1": 45, "symmetry": "B2", "area_percent_of_strongest": null, "kinetic_energy_and_motion": "Ba 98%"}, {"frequency_cm-1": 49, "symmetry": "A1", "area_percent_of_strongest": null, "kinetic_energy_and_motion": "Ba 96%"}, {"frequency_cm-1": 50, "symmetry": "A2", "area_percent_of_strongest": 1, "kinetic_energy_and_motion": "Ba 95%"}, {"frequency_cm-1": 52, "symmetry": "B2", "area_percent_of_strongest": "<1", "kinetic_energy_and_motion": "Ba 93%"}, {"frequency_cm-1": 54, "symmetry": "A2", "area_percent_of_strongest": 5, "kinetic_energy_and_motion": "Ba 96%"}, {"frequency_cm-1": 55, "symmetry": "B1", "area_percent_of_strongest": 8, "kinetic_energy_and_motion": "Ba 91%"}, {"frequency_cm-1": 57, "symmetry": "B1", "area_percent_of_strongest": 16, "kinetic_energy_and_motion": "Ba 54%, O 45%; stretches Ba–O"}, {"frequency_cm-1": 60, "symmetry": "A2", "area_percent_of_strongest": "<1", "kinetic_energy_and_motion": "Ba 83%, As 17%"}, {"frequency_cm-1": 67, "symmetry": "A1", "area_percent_of_strongest": 39, "kinetic_energy_and_motion": "Ba 91%"}, {"frequency_cm-1": 72, "symmetry": "B1", "area_percent_of_strongest": 3, "kinetic_energy_and_motion": "Ba 86%"}, {"frequency_cm-1": 72, "symmetry": "B2", "area_percent_of_strongest": 7, "kinetic_energy_and_motion": "Ba 84%"}, {"frequency_cm-1": 72, "symmetry": "A2", "area_percent_of_strongest": "<1", "kinetic_energy_and_motion": "Ba 67%, As 32%"}, {"frequency_cm-1": 74, "symmetry": "B1", "area_percent_of_strongest": "<1", "kinetic_energy_and_motion": "Ba 96%"}, {"frequency_cm-1": 79, "symmetry": "A1", "area_percent_of_strongest": 66, "kinetic_energy_and_motion": "Ba 92%"}, {"frequency_cm-1": 81, "symmetry": "B2", "area_percent_of_strongest": 3, "kinetic_energy_and_motion": "Ba 74%, As 20%"}, {"frequency_cm-1": 83, "symmetry": "A2", "area_percent_of_strongest": "<1", "kinetic_energy_and_motion": "Ba 91%"}, {"frequency_cm-1": 89, "symmetry": "B2", "area_percent_of_strongest": 5, "kinetic_energy_and_motion": "Ba 74%, As 23%"}, {"frequency_cm-1": 89, "symmetry": "A1", "area_percent_of_strongest": 8, "kinetic_energy_and_motion": "As 72%, Ba 27%"}, {"frequency_cm-1": 90, "symmetry": "B1", "area_percent_of_strongest": 1, "kinetic_energy_and_motion": "As 72%, Ba 28%"}, {"frequency_cm-1": 100, "symmetry": "B2", "area_percent_of_strongest": 2, "kinetic_energy_and_motion": "As 66%, Ba 32%"}, {"frequency_cm-1": 101, "symmetry": "B1", "area_percent_of_strongest": 11, "kinetic_energy_and_motion": "Ba 50%, As 49%"}, {"frequency_cm-1": 101, "symmetry": "A2", "area_percent_of_strongest": 3, "kinetic_energy_and_motion": "As 96%"}, {"frequency_cm-1": 102, "symmetry": "B2", "area_percent_of_strongest": 7, "kinetic_energy_and_motion": "Ba 56%, As 40%"}, {"frequency_cm-1": 103, "symmetry": "A1", "area_percent_of_strongest": 34, "kinetic_energy_and_motion": "Ba 93%"}, {"frequency_cm-1": 108, "symmetry": "A2", "area_percent_of_strongest": 4, "kinetic_energy_and_motion": "Ba 51%, As 49%"}, {"frequency_cm-1": 110, "symmetry": "A1", "area_percent_of_strongest": 5, "kinetic_energy_and_motion": "Ba 93%"}, {"frequency_cm-1": 112, "symmetry": "B2", "area_percent_of_strongest": 11, "kinetic_energy_and_motion": "Ba 65%, As 29%"}, {"frequency_cm-1": 114, "symmetry": "A1", "area_percent_of_strongest": 9, "kinetic_energy_and_motion": "As 65%, Ba 34%"}, {"frequency_cm-1": 114, "symmetry": "B1", "area_percent_of_strongest": 2, "kinetic_energy_and_motion": "As 59%, Ba 28%"}, {"frequency_cm-1": 118, "symmetry": "A1", "area_percent_of_strongest": 46, "kinetic_energy_and_motion": "Ba 61%, As 39%"}, {"frequency_cm-1": 121, "symmetry": "A2", "area_percent_of_strongest": "<1", "kinetic_energy_and_motion": "Ba 74%, As 26%"}, {"frequency_cm-1": 130, "symmetry": "B2", "area_percent_of_strongest": 2, "kinetic_energy_and_motion": "As 75%, Ba 22%"}, {"frequency_cm-1": 132, "symmetry": "B1", "area_percent_of_strongest": 3, "kinetic_energy_and_motion": "Ba 37%, O 33%, As 30%"}, {"frequency_cm-1": 134, "symmetry": "B2", "area_percent_of_strongest": 3, "kinetic_energy_and_motion": "O 56%, Ba 37%; stretches Ba–O"}, {"frequency_cm-1": 137, "symmetry": "B1", "area_percent_of_strongest": 3, "kinetic_energy_and_motion": "Ba 49%, As 46%"}, {"frequency_cm-1": 140, "symmetry": "A2", "area_percent_of_strongest": 4, "kinetic_energy_and_motion": "As 63%, Ba 37%"}, {"frequency_cm-1": 152, "symmetry": "B2", "area_percent_of_strongest": 3, "kinetic_energy_and_motion": "Ba 68%, O 32%"}, {"frequency_cm-1": 157, "symmetry": "A1", "area_percent_of_strongest": 100, "kinetic_energy_and_motion": "As 70%, Ba 29%"}, {"frequency_cm-1": 166, "symmetry": "A2", "area_percent_of_strongest": 3, "kinetic_energy_and_motion": "Ba 98%"}, {"frequency_cm-1": 225, "symmetry": "B2", "area_percent_of_strongest": "<1", "kinetic_energy_and_motion": "O 89%; stretches Ba–O"}, {"frequency_cm-1": 227, "symmetry": "A1", "area_percent_of_strongest": "<1", "kinetic_energy_and_motion": "O 93%; stretches Ba–O"}, {"frequency_cm-1": 233, "symmetry": "A1", "area_percent_of_strongest": 2, "kinetic_energy_and_motion": "O 93%; stretches Ba–O"}, {"frequency_cm-1": 260, "symmetry": "B2", "area_percent_of_strongest": 3, "kinetic_energy_and_motion": "O 95%; stretches Ba–O"}, {"frequency_cm-1": 291, "symmetry": "A1", "area_percent_of_strongest": 13, "kinetic_energy_and_motion": "O 96%; stretches Ba–O"}, {"frequency_cm-1": 315, "symmetry": "B2", "area_percent_of_strongest": 1, "kinetic_energy_and_motion": "O 96%; stretches Ba–O"}, {"frequency_cm-1": 337, "symmetry": "A2", "area_percent_of_strongest": 9, "kinetic_energy_and_motion": "O 96%; stretches Ba–O"}, {"frequency_cm-1": 358, "symmetry": "A2", "area_percent_of_strongest": "<1", "kinetic_energy_and_motion": "O 99%; stretches Ba–O"}, {"frequency_cm-1": 359, "symmetry": "B1", "area_percent_of_strongest": 2, "kinetic_energy_and_motion": "O 95%; stretches Ba–O"}, {"frequency_cm-1": 371, "symmetry": "B1", "area_percent_of_strongest": "<1", "kinetic_energy_and_motion": "O 99%; stretches Ba–O"}], "optical_modes_by_where_symmetry_allows_them": {"Raman": "12A2", "Raman and infrared": "13A1 + 12B1 + 14B2"}, "mean_electronic_permittivity": 6.56}, "ground_state": {"method": "r²SCAN+rVV10", "program": "dft", "energy_above_hull_meV_per_atom": 21, "magnetic_order": "none"}, "notes_on_the_results": {"notes": ["Its lines under 50 cm⁻¹ aren't counted among the strongest, in the shares or in the efficiencies. They lie close to the laser's own line, and their areas go nearly as the inverse square of an unsure frequency. As calculated, and in percent of the strongest line above 50 cm⁻¹, those areas are 13 at 27, 134 at 43, 41 at 45 and 22 at 49 cm⁻¹.", "The line at 79 cm⁻¹ is 66% as strong as the strongest, so the calculation's error could make them change places.", "In the vibration at 157 cm⁻¹, with the largest move of an atom taken as 0.1 Å, the first-order changes of length include −0.04 to +0.04 Å for Ba–O (2.50 to 2.99 Å long, and changing most at 2.55) and −0.10 to +0.07 Å for Ba–As (3.24 to 3.57 Å long, and changing most at 3.24).", "For the three strongest lines above 50 cm⁻¹, the sites with at least 15% of the kinetic energy are: As (70%) and Ba3 (21%) in the A1 line at 157 cm⁻¹; Ba3 (37%), Ba1 (30%) and Ba2 (25%) in the A1 line at 79 cm⁻¹; Ba3 (48%) and As (39%) in the A1 line at 118 cm⁻¹. An element's sites are numbered in the structure's order.", "With a least direct gap of only 1.41 eV in r²SCAN+rVV10, the Raman strengths are rough, and in our test a gap of 1.2 eV gave ZnO the wrong strongest line. They grow fast as a gap narrows, so any error in the gap shows in them, and a laser of 2.33 eV that is near the real gap, or above it, gives other strengths, by resonance.", "Polar modes are given at their transverse frequencies, with only the Raman area that is scattered within about 15 cm⁻¹ of those. Their longitudinal and oblique waves scatter at other frequencies, up to 386 cm⁻¹, and are left out of the lines, the total and the shares."]}, "run_times": {"this_property": ["r²SCAN+rVV10 finite-difference Γ-point phonons with their ground state (18 atoms, 36 k-points): 4.3 min on 16 vCPUs (Intel Xeon).", "r²SCAN DFPT permittivity and Born charges with their ground state (18 atoms, 36 k-points, 144-point k-mesh for the density and further k-points of its own for the field's response): 4.3 min on 16 vCPUs (Intel Xeon).", "r²SCAN DFPT Raman tensors and χ⁽²⁾ with their ground state (18 atoms, 4×4×4 k-mesh, 6×6×6 k-mesh for the density and further k-points of its own for the field's response): 39 min on 16 vCPUs (Intel Xeon).", "Together these used 13 vCPU-hours."]}}